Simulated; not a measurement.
{"formula": "Cd5(BO3)3F", "space_group": "Cm", "property": "large polarons", "method": {"name": "r²SCAN, by Fröhlich's model and Feynman's solution of it, from the band masses, the Born charges and the vibrations at Γ", "program": "dft", "known_error": "In our tests on six simple semiconductors and halides, the electrons' coupling lay within 20% of the value that follows from measurements in five (listed by Devreese, arXiv:cond-mat/0004497) and was half of it in CuCl (whose measured phonon we took from memory), and holes, edges of d or f bands and compounds of Pb, Bi or Po weren't tested."}, "notes": ["Masses are in electron masses, at the polar phonons' energy from each band edge, and α is the Fröhlich coupling. The model leaves out short-range forces, which can trap a carrier whatever its α.", "Here k is in the reciprocal vectors of the cell that is given.", "The remaining notes are on the crystal's structure and ground state.", "The gap of an oxide of Zn, Cd, In or tetravalent Sn in r²SCAN is often half the real one."], "structure": {"cell": {"a": 8.039, "b": 15.888, "c": 3.431, "beta": 99.59}, "sites": [["Cd", "2a", 0, 0, 0], ["Cd", "4b", 0.1076, 0.3813, 0.2874], ["Cd", "4b", 0.2296, 0.1765, 0.6274], ["B", "2a", 0.3512, 0, 0.6775], ["B", "4b", 0.4106, 0.3032, 0.0453], ["O", "2a", 0.1794, 0, 0.5796], ["O", "4b", 0.0497, 0.1448, 0.0613], ["O", "4b", 0.2552, 0.3263, 0.8391], ["O", "4b", 0.4215, 0.2273, 0.2394], ["O", "4b", 0.4373, 0.0753, 0.7259], ["F", "2a", 0.7947, 0, 0.395]], "relaxed_in": "r²SCAN", "starting_structure": "a measured one from the Crystallography Open Database"}, "values": {"electron_frohlich_coupling": 2.44, "electron_polaron_binding_meV": 112, "electron_polaron_mass_m_e": 0.64, "hole_frohlich_coupling": 11.5, "hole_polaron_binding_meV": null, "hole_polaron_mass_m_e": null, "mean_longitudinal_polar_phonon_meV": 44}, "ground_state": {"method": "r²SCAN", "program": "dft", "energy_above_hull_meV_per_atom": 1, "magnetic_order": "none"}, "notes_on_the_results": {"notes": ["ε∞ is 3.42 and ε₀ is 12.2, and 1/ε∞ − 1/ε₀, as a mean over directions, is 0.207. The longitudinal polar modes that screen most lie between 15 and 164 meV. One mean stands for them only roughly.", "Electrons, at Γ: the conductivity mass is 0.39, and α uses ⟨√m⟩² = 0.39. Summed over the polar modes, α is 2.44, and with a mean phonon of 44 meV the length √(ħ/2mω) is 14.9 Å. The polaron is bound by 112 meV, and its mass is 0.64.", "Holes, at a point near k = (0.09, 1, 0.3): the conductivity mass is 8.2, and α uses ⟨√m⟩² = 8.1. Summed over the polar modes, α is 11.46, and with a mean phonon of 44 meV the length √(ħ/2mω) is 3.3 Å. The polaron is bound by 731 meV, and its mass is 2600. With the band's anisotropy, the coupling adds to the polaron's mass, to first order, as α = 14.38 would in a round band. By direction and band, the masses run from about 2.7 to 25 or more, so one mass stands for them only roughly. The polaron's binding and mass count as no value, since so strongly coupled a carrier may well trap itself and hop, which a large polaron's model doesn't describe. Many carriers would lie further from the edge than the band was followed, so the conductivity mass and the polaron's mass are rough.", "Each band within 0.12 eV of an edge is calculated out to 0.4 Å⁻¹ from it, and interpolated smoothly between the calculated directions. The conductivity mass is from the carriers' mean squared speed in those bands, by Boltzmann's weights. Their kT is set to two fifths of the phonons' energy, so that a parabolic band's current would be carried at that energy.", "For the coupling and the range of masses, a band is taken as a parabola in each direction, which understates α and the polaron's mass where it flattens further out. Where it doesn't reach the phonons' energy, the parabola is fitted where it comes nearest to that, and is rough. In the coupling, a split-off band counts by its Boltzmann factor at 300 K, or is left out if it's over 0.04 eV away and flat in some direction. A polaron's mass is the conductivity mass times the factor that Feynman's whole solution gives for the ellipsoid that best fits its band."]}, "run_times": {"this_property": ["r²SCAN DFPT Γ-point phonons, permittivity and Born charges with their ground state (18 atoms, 81 k-points, further k-points of its own for the field's response): 60 s on 16 vCPUs (AMD EPYC).", "r²SCAN single point with band energies, 2 runs (18 atoms, 48 k-points): 28 s (bands at 105 k-points) and 32 s (bands at 197 k-points) on 16 vCPUs.", "r²SCAN single point with band energies (18 atoms, 48 k-points, bands at 1 k-point): 19 s on 4 vCPUs (Intel Xeon).", "Together these used 33 vCPU-minutes."]}}